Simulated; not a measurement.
{"formula": "Sr3Ni2Si3", "space_group": "Cmcm", "property": "electric field gradients and quadrupole couplings", "method": {"name": "r²SCAN", "program": "our DFT code", "known_error": "In our tests on 74 crystals, 83 quadrupole couplings of various elements lay typically 10% from the measured ones, and within 25% four times in five, though small ones can be far off."}, "notes": ["The gradients are for atoms at rest. Vzz is the tensor's principal value of largest size. A coupling is the size of eQVzz/h, for the isotope's tabulated quadrupole moment Q (Stone, IAEA, INDC(NDS)-0833, 2021). A site's number counts its element's sites in the structure's order.", "The gradient at Ni is less sure than the known error says. In our repeats of gradients over 0.3 × 10²¹ V/m² that passed our other checks, our DFT code's and VASP's sizes differed by over a quarter at 17 of 48 sites of Ni and 12 of 44 of Ir, against 4% of all others."], "caution": "Some of these results are doubtful; see the notes after them.", "values": {"sites": {"Sr1": {"Vzz_1e21_V_per_m2": 2.55, "asymmetry": 0.55, "isotope": "87Sr", "quadrupole_coupling_size_MHz": 18.8, "highest_NQR_line_MHz": 3.06}, "Sr2": {"Vzz_1e21_V_per_m2": 5.99, "asymmetry": 0.31, "isotope": "87Sr", "quadrupole_coupling_size_MHz": 44.2, "highest_NQR_line_MHz": 7.3}, "Ni": {"Vzz_1e21_V_per_m2": -2.45, "asymmetry": 0.65, "Vzz_axis": "at 25° to its shortest bond (to Si)", "isotope": "61Ni", "quadrupole_coupling_size_MHz": 9.61, "highest_NQR_line_MHz": 5.13}, "Si1": {"Vzz_1e21_V_per_m2": 1.85, "asymmetry": 0.43}, "Si2": {"Vzz_1e21_V_per_m2": -3.25, "asymmetry": 0.46}}}, "structure": {"cell": {"a": 4.082, "b": 11.495, "c": 15.044}, "sites": [["Sr", "4c", 0, 0.1506, 0.25], ["Sr", "8f", 0, 0.4486, 0.1056], ["Ni", "8f", 0, 0.2539, 0.6068], ["Si", "4c", 0, 0.8448, 0.25], ["Si", "8f", 0, 0.191, 0.0386]], "relaxed_in": "r²SCAN", "starting_structure": "a guess, made by putting other elements into a known structure and scaling its cell"}, "ground_state": {"method": "r²SCAN", "program": "our DFT code", "energy_above_hull_meV_per_atom": 129, "magnetic_order": "none"}, "notes_on_the_results": {"notes": ["By Löwdin's projections, Ni's d orbitals hold 8.89 electrons, and dxy + dx²−y² − (dxz + dyz)/2 − dz² is +0.06, with z along the axis of Vzz. These counts move charge from anions to cations, so they compare only between sites with like neighbours, and to about 0.03 electron. A positive imbalance makes Vzz more positive, but uneven p orbitals, which aren't counted, often outweigh it.", "At Sr1, Sr2, Si1 and Si2, a coarser mesh of k-points may change the gradient by up to a quarter, or by 0.04 × 10²¹ V/m² where it is small.", "The remaining notes are on the crystal's structure and ground state.", "The crystal's relaxation moved far from the starting structure."]}, "run_times": {"this_property": ["Our DFT code, r²SCAN single point with electric field gradients, 2 runs (16 atoms): 14 s (288 k-points) and 26 s (576 k-points) on 16 vCPUs (AMD EPYC).", "Our DFT code, r²SCAN single point (16 atoms, 288 k-points): 19 s on 16 vCPUs (AMD EPYC).", "Together these used 16 vCPU-minutes."]}}